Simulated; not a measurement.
{"formula": "Mo5Si3", "space_group": "I4/mcm", "property": "relaxed structure and ground state", "method": {"name": "PBE", "program": "dft", "in_general": "The crystal is relaxed with density functional theory in a plane-wave PAW code, using PBE, a GGA functional, with spin. DFT starts from a learned potential's guess (PET-MAD or PET-OMat) where that lies near the starting structure, and from the starting structure too where the guess goes far. A few collinear magnetic orders are tried wherever a moment survives, and the relaxation keeps the starting symmetry unless such an order lowers it. All this is at 0 K, for perfectly ordered crystals, without zero-point energy, spin–orbit coupling, a Hubbard U or long-range dispersion forces."}, "values": {"volume_Å3_per_atom": 14.41, "density_g_per_cm3": 8.12, "formation_energy_eV_per_atom": -0.399, "band_gap_eV": 0.0, "magnetic_order": "none"}, "structure": {"cell": {"a": 9.681, "c": 4.92}, "sites": [["Mo", "4b", 0, 0.5, 0.25], ["Mo", "16k", 0.0767, 0.2242, 0], ["Si", "4a", 0, 0, 0.25], ["Si", "8h", 0.1673, 0.6673, 0]], "relaxed_in": "PBE", "starting_structure": "a measured one from the Crystallography Open Database", "before_relaxation": {"space_group": "I4/mcm", "cell": {"a": 9.62, "c": 4.9}, "sites": [["Mo", "4b", 0, 0.5, 0.25], ["Mo", "16k", 0.074, 0.223, 0], ["Si", "4a", 0, 0, 0.25], ["Si", "8h", 0.17, 0.67, 0]]}}, "measured": ["Measured at an unlisted temperature: a = 9.620 Å and c = 4.900 Å (Acta Chemica Scandinavica 9, 1107, 1955; COD 1537674). The relaxed volume is 1.7% larger. In the measured cell, the relaxed fractional coordinates put every atom within 0.04 Å of its measured place."], "notes_on_the_results": {"notes": ["Relaxed Mo₅Si₃: space group I4/mcm, 16 atoms in the primitive cell, 14.41 Å³ per atom, 8.12 g/cm³", "Neighbours: Mo1 has 10 Mo (2 at 2.46 and 8 at 3.03 Å) and 4 Si at 2.60 Å. Mo2 has 6 Si at 2.54 to 2.82 Å and 9 Mo at 2.73 to 3.24 Å. Si1 has 2 Si at 2.46 Å and 8 Mo at 2.60 Å. Si2 has 10 Mo at 2.54 to 2.82 Å.", "Formation energy: −0.399 eV per atom, from bcc Mo (space group Im-3m) and Si (space group Fd-3m).", "Magnetism: no moments. No lower state came from starting with parallel spins.", "Band gap (PBE): none, so it is a metal. The density of states at the Fermi level, averaged over about 0.1 eV, is 0.55 per eV per atom."]}, "run_times": {"this_calculation": ["The learned potential PET-MAD, first guess at the structure, which DFT may not use (16 atoms): 11 s on 4 vCPUs (AMD EPYC).", "PBE single point, 5 runs (16 atoms): from 6 s (160 k-points, light settings) to 10 s (375 k-points) on 4 vCPUs (AMD EPYC), summing to 42 s.", "PBE relaxation (16 atoms, 160 k-points, 5 steps): 18 s on 4 vCPUs (AMD EPYC).", "PBE relaxation (16 atoms, 375 k-points, 4 steps): 15 s on 16 vCPUs (Intel Xeon).", "PBE single point with band energies (16 atoms, 180 k-points, bands at 129 k-points): 7 s on 16 vCPUs (AMD EPYC).", "Together these used 11 vCPU-minutes."]}}